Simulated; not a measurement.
{"fragment": "AlH3I", "formula": "AlH3I", "face": "γ-TiAl(110)", "about": "Part of a network of reactions for the thermal atomic layer deposition of TiAl on itself. The slab was cut from the crystal at rev-vdW-DF2's lattice (a = 2.808, c = 4.064 Å), and is 8.4 Å thick, with its lowest 57% of atoms held and Al outermost. Its indices are those of the usual four-atom cell, whose a is √2 times that one. In rev-vdW-DF2 it had the lowest surface energy, by only 1 to 3%, of 8 endings of 5 low-index faces that aren't polar, each in its smallest cell, at chemical potentials midway between those of the film's equilibria with its two neighbouring solids. In rev-vdW-DF2's tests of this slab with Cl, CO and an adatom, a finer k-mesh than the energies' moved an energy of adsorption by up to 0.02 eV (1.3%), a wider cell (where the site was the same) by 0.02 eV (1.4%), and more held layers by 0.09 eV (6.0%), where the percentages are of those energies' mean size. The film is taken to be this form of the crystal, though it may grow in another, or be amorphous. The clean slab has no moment in rev-vdW-DF2, but r²SCAN+rVV10 has a magnetic state that is 5 meV an atom lower, which isn't used.", "method": "Plane-wave PAW DFT. rev-vdW-DF2 made the structures and vibrations, from starts that learned potentials proposed, and r²SCAN+rVV10, optB88-vdW and RPBE are single points on those structures. optB88-vdW is close kin to rev-vdW-DF2, so their agreement shows little, and RPBE has no dispersion, so it binds large fragments too weakly. A star marks what is adsorbed. Each fragment is alone in its cell on a clean face, where a film that grows is crowded and rough. Energies are electronic, with no zero-point energy unless they say so. The slab is Al48Ti36, with its lowest 48 atoms held, in a cell of 1.37 nm² by 25 Å, with a dipole correction. Its k-mesh is 2×2 shifted for structures and 3×3 for energies, which are extrapolated from a Gaussian smearing of 0.2 eV. Each energy had a search for lower electronic states. rev-vdW-DF2's also tested for a magnet, and the other methods have spin only where it found one. Free molecules and solids were relaxed in rev-vdW-DF2 too, in cells and meshes of their own, and each method has one cutoff for them and the slab. Atoms count as bonded within 1.22 times the sum of their covalent radii plus 0.1 Å, and hollows of different stacking aren't told apart. Wavenumbers are with the slab held still, so by the reduced mass the stretch of a bond to one of its atoms is too low, by up to about half where that atom is much the lighter.", "search": "The learned potential PET-MAD relaxed 40 starts, which were made by docking it at random sites. It then tried 16 changes to the lowest. Another learned potential relaxed 96 more starts. DFT relaxed 5 of the proposed structures.", "known_errors": ["Against 9 binding energies of H, O and small molecules on Ru, Rh and Ir, derived from measurements, the mean absolute error was 0.33 eV (29% of the mean size) in rev-vdW-DF2, 0.49 (43%) in r²SCAN+rVV10, 0.33 (29%) in optB88-vdW and 0.29 (25%) in RPBE. In rev-vdW-DF2, all of them were too strong. RPBE's error is mostly that of NH₃ and two alkanes, which it binds too weakly or not at all. In rev-vdW-DF2, 7 differences between them of over 0.2 eV (0.61 on average) were 25% off, and 100% had the right sign. So rev-vdW-DF2 missed our pass mark (0.2 eV and 25%, with differences under 50% off and 85% right in sign). Trends between faces are barely tested. No measured case had a halogen, a precursor or a large ligand, or was on Mo or a compound.", "In all 26 whole reactions that were checked against tabulated enthalpies (of metal halides, carbonyls and RuO₄), all four methods put the way from the gaseous precursor to the film too far uphill, by a mean 1.6 to 1.9 eV a molecule (47% to 57% of the mean size). Their spread doesn't show this error, and how it's shared among the steps is unknown.", "A random 75 early fragments were searched again, about three times as hard and from another seed. In rev-vdW-DF2 that found a state over 0.1 eV lower (3% of a mean formation energy) in 6 of them, by at most 0.8 eV. The larger ones among them had had about 50 to 65 starts on PET-MAD, where later ones have 112."], "first_starts_that_became_something_else_on_PET-MAD": {"AlH2I* + H*": 13, "AlHI* + 2 H*": 8, "AlH3* + I*": 7, "AlI* + 3 H*": 1}, "formation_energy_eV": {"reaction": "Al(solid) + HI(g) + H2(g) → AlH3I*", "rev-vdW-DF2": -2.58, "r²SCAN+rVV10": -2.8, "optB88-vdW": -2.73, "RPBE": -1.95, "range": "0.85 eV, 34% of their mean size (0.22 eV without RPBE)", "signs": "agree"}, "in_rev-vdW-DF2": {"bonded": "Al to 4 Al and 1 Ti; H to 1 Al (×2); H to 2 Ti", "bonds_to_the_slab_Å": {"Al1–Ti(s)": [2.74], "Al1–Al(s)": [2.77, 2.77, 2.94, 2.94], "H2–Al(s)": [1.77], "H3–Al(s)": [1.77], "H4–Ti(s)": [1.85, 1.88]}, "own_bonds_Å": {"Al1–H2": 1.78, "Al1–H3": 1.78, "Al1–I5": 2.54}, "bader_charge_e": -1.79, "bader_charges_e": {"Al1": 1.45, "H2": -0.83, "H3": -0.82, "H4": -0.88, "I5": -0.71}, "work_function_eV": {"clean": 4.29, "with_it": 4.7}, "d_band_centre_of_the_bonded_atoms_when_clean_eV": 1.13, "largest_move_of_a_slab_atom_Å": 0.27, "wavenumbers_cm-1": "16 29 83 183 219 288 354 608 642 1084 1145 1192 1226 1275 1333", "poses_and_their_eV_above_it_on_the_structures_mesh": [["Al to 4 Al and 1 Ti; H to 1 Al (×2); H to 2 Ti", 0.0], ["Al to 2 Al and 2 Ti; H to 1 Al and 1 Ti (×2); H to 1 Al", 0.12], ["Al to 4 Al and 1 Ti; H to 1 Al (×3); I to 1 Al", 0.55], ["Al to 4 Al and 1 Ti; H to 1 Al (×2); H to 2 Al and 1 Ti", 0.59]], "structure_Å": "Al1 0.00 0.00 1.43; H2 1.29 1.18 1.78; H3 -1.30 1.16 1.80; H4 -0.06 1.31 -0.14; I5 0.04 -1.59 3.41; Ti(s) -0.01 -0.13 -1.31; Al(s) 2.04 -1.53 -0.02; Al(s) -2.05 -1.54 -0.02; Al(s) 2.13 1.30 0.24; Al(s) -2.13 1.31 0.25; Ti(s) -0.01 2.70 -1.39"}, "notes_on_the_results": {"doubts": ["It is 0.12 eV higher in rev-vdW-DF2 in the lowest pose found with no bond past the usual limit."]}, "run_times": ["a search for a fragment's poses with the learned potential PET-MAD (89 atoms): 220 s on 16 vCPUs (AMD EPYC).", "relaxations with a learned potential, and not DFT (89 atoms): 10 s on one shared H100.", "rev-vdW-DF2 relaxation of a slab, 6 runs (84 to 89 atoms): 24 to 145 s each on 16 vCPUs (AMD EPYC, Intel Xeon).", "rev-vdW-DF2 single point on a slab, with a search for lower electronic states, 3 runs (84 to 89 atoms): 22 to 509 s each on 16 vCPUs (AMD EPYC, Intel Xeon).", "r²SCAN+rVV10 single point on a slab, with a search for lower electronic states, 2 runs (84 to 89 atoms): 85 to 121 s each on 16 vCPUs (AMD EPYC).", "optB88-vdW single point on a slab, with a search for lower electronic states, 2 runs (84 to 89 atoms): 35 to 95 s each on 16 vCPUs (AMD EPYC, Intel Xeon).", "RPBE single point on a slab, with a search for lower electronic states, 2 runs (84 to 89 atoms): 26 to 74 s each on 16 vCPUs (AMD EPYC, Intel Xeon).", "rev-vdW-DF2 force constants of an adsorbate by finite differences in the DFT code (89 atoms): 336 s on 16 vCPUs (AMD EPYC)."]}